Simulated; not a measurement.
{"series": "Core levels of the products of the adsorption of fluorinating gases on Si₀.₅Ge₀.₅(100), with OH on each dimer's Si and H on its Ge, on alternate sides of the row", "what_changes": "the gas", "about": "These values are gathered from the members' own records, and the series may have further members that aren't given here. A pair of members is compared in the methods that have both. The methods disagree on it if two put it in opposite orders, each by more than any stated margin, and it's otherwise too close to tell if one is within that margin. Signs are counted likewise. A percentage is null where the mean size is within the margin. Agreement between methods doesn't show that they're right.", "quantities": [{"quantity": "F 1s binding energy from the clean face's vacuum level, in eV", "methods_and_checks": ["Plane-wave PAW DFT in VASP 6.6.1, as the difference of total energies with and without a core hole, corrected on a surface for the hole's periodic images. Each functional takes the same structure, which r²SCAN+rVV10 in our DFT code relaxed, mostly from a learned potential's proposal. Each element's binding energies are tied to one measured line, so the functionals' agreement on their size shows little, and it's their changes between members that test them. The runs have a frozen core, and on our test molecules r²SCAN's 2p shifts of Al, Si, P and S were on average 6 to 7% larger than all-electron PySCF's, by up to 0.6 eV, and some metals' were off by as large a share or more. A small shift whose initial- and final-state parts nearly cancel can be off by a larger one. A member with unlike atoms of an element gives the sort that its note names. Unless the quantity names an element, that atom can be of another element from one member to the next, as the one that binds comes first. Outside metals each face has its own zero, its vacuum level, so a change of binding energy between faces includes that of their potentials, and spectra wouldn't show it as it stands. Members can differ in their site and coverage, and their own records have the known errors."], "members": [{"member": "F2", "note": "1s of F, bonded to Si of the surface", "r²SCAN": 690.66, "HSE06": 690.58, "PBEsol": 690.59}, {"member": "NF3", "note": "1s of F, bonded to Si of the surface", "r²SCAN": 690.1, "HSE06": 690.01, "PBEsol": 689.99}, {"member": "SF6", "note": "1s of F, bonded to Si of the surface; the mean of 1 at 690.20 and 1 at 690.19 in r²SCAN; its sort is unchecked against measurements", "r²SCAN": 690.19, "HSE06": 690.1, "PBEsol": 690.11}, {"member": "ClF3", "note": "1s of F, bonded to Si of the surface; the mean of 2 at 689.47 and 1 at 690.87 in r²SCAN", "r²SCAN": 689.94, "HSE06": 689.84, "PBEsol": 689.88}, {"member": "XeF2", "note": "1s of F, bonded to Ge of the surface; its sort is unchecked against measurements", "r²SCAN": 688.94, "HSE06": 688.87, "PBEsol": 688.93}], "agreement": {"margin": 0.1, "all methods": {"on_each_member's_sign": {"agree": 5, "disagree": 0}, "on_each_pair's_order": {"agree": 9, "disagree": 0, "too_close_to_tell": 1}}, "HSE06 against r²SCAN": {"on_each_member's_sign": {"agree": 5, "disagree": 0}, "on_each_pair's_order": {"agree": 9, "disagree": 0, "too_close_to_tell": 1}, "mean_difference": -0.086, "mean_absolute_difference_as_percent_of_the_mean_size": 0.0, "mean_absolute_difference_in_changes_between_members_as_percent_of_their_mean_size": 1.9}, "PBEsol against r²SCAN": {"on_each_member's_sign": {"agree": 5, "disagree": 0}, "on_each_pair's_order": {"agree": 9, "disagree": 0, "too_close_to_tell": 1}, "mean_difference": -0.066, "mean_absolute_difference_as_percent_of_the_mean_size": 0.0, "mean_absolute_difference_in_changes_between_members_as_percent_of_their_mean_size": 6.0}}}, {"quantity": "shift of the named atom's line from the free molecule's, in eV", "methods_and_checks": ["Plane-wave PAW DFT in VASP 6.6.1, as the difference of total energies with and without a core hole, corrected on a surface for the hole's periodic images. Each functional takes the same structure, which r²SCAN+rVV10 in our DFT code relaxed, mostly from a learned potential's proposal. Each element's binding energies are tied to one measured line, so the functionals' agreement on their size shows little, and it's their changes between members that test them. The runs have a frozen core, and on our test molecules r²SCAN's 2p shifts of Al, Si, P and S were on average 6 to 7% larger than all-electron PySCF's, by up to 0.6 eV, and some metals' were off by as large a share or more. A small shift whose initial- and final-state parts nearly cancel can be off by a larger one. A member with unlike atoms of an element gives the sort that its note names. Unless the quantity names an element, that atom can be of another element from one member to the next, as the one that binds comes first. Outside metals each face has its own zero, its vacuum level, so a change of binding energy between faces includes that of their potentials, and spectra wouldn't show it as it stands. Members can differ in their site and coverage, and their own records have the known errors."], "members": [{"member": "F2", "note": "1s of F, bonded to Si of the surface; counted from free F2's F bonded to F", "r²SCAN": -6.09, "HSE06": -6.15, "PBEsol": -6.26}, {"member": "NF3", "note": "1s of F, bonded to Si of the surface; counted from free NF3's F bonded to N", "r²SCAN": -4.7, "HSE06": -4.85, "PBEsol": -4.78}, {"member": "SF6", "note": "1s of F, bonded to Si of the surface; the mean of 1 at -4.68 and 1 at -4.69 in r²SCAN; counted from free SF6's F bonded to S; its sort is unchecked against measurements", "r²SCAN": -4.69, "HSE06": -4.79, "PBEsol": -4.68}, {"member": "ClF3", "note": "2p3/2 of Cl, bonded to Si of the surface; counted from free ClF3's Cl bonded to 3 F", "r²SCAN": -8.38, "HSE06": -8.73, "PBEsol": -8.23}, {"member": "XeF2", "note": "1s of F, bonded to Ge of the surface; counted from free XeF2's F bonded to Xe; its sort is unchecked against measurements", "r²SCAN": -2.4, "HSE06": -2.35, "PBEsol": -2.53}], "agreement": {"margin": 0.1, "all methods": {"on_each_member's_sign": {"agree": 5, "disagree": 0}, "on_each_pair's_order": {"agree": 9, "disagree": 0, "too_close_to_tell": 1}}, "HSE06 against r²SCAN": {"on_each_member's_sign": {"agree": 5, "disagree": 0}, "on_each_pair's_order": {"agree": 9, "disagree": 0, "too_close_to_tell": 1}, "mean_difference": -0.122, "mean_absolute_difference_as_percent_of_the_mean_size": 2.7, "mean_absolute_difference_in_changes_between_members_as_percent_of_their_mean_size": 6.7}, "PBEsol against r²SCAN": {"on_each_member's_sign": {"agree": 5, "disagree": 0}, "on_each_pair's_order": {"agree": 9, "disagree": 0, "too_close_to_tell": 1}, "mean_difference": -0.044, "mean_absolute_difference_as_percent_of_the_mean_size": 2.1, "mean_absolute_difference_in_changes_between_members_as_percent_of_their_mean_size": 5.8}}}, {"quantity": "shift from the substrate's own line, of a surface atom that the species has changed, in eV", "methods_and_checks": ["Plane-wave PAW DFT in VASP 6.6.1, as the difference of total energies with and without a core hole, corrected on a surface for the hole's periodic images. Each functional takes the same structure, which r²SCAN+rVV10 in our DFT code relaxed, mostly from a learned potential's proposal. Each element's binding energies are tied to one measured line, so the functionals' agreement on their size shows little, and it's their changes between members that test them. The runs have a frozen core, and on our test molecules r²SCAN's 2p shifts of Al, Si, P and S were on average 6 to 7% larger than all-electron PySCF's, by up to 0.6 eV, and some metals' were off by as large a share or more. A small shift whose initial- and final-state parts nearly cancel can be off by a larger one. A member with unlike atoms of an element gives the sort that its note names. Unless the quantity names an element, that atom can be of another element from one member to the next, as the one that binds comes first. Outside metals each face has its own zero, its vacuum level, so a change of binding energy between faces includes that of their potentials, and spectra wouldn't show it as it stands. Members can differ in their site and coverage, and their own records have the known errors."], "members": [{"member": "F2", "note": "2p3/2 of surface Si bonded to O and Ge, and to 2 F of the species", "r²SCAN": 2.95, "HSE06": 2.92, "PBEsol": 2.66}, {"member": "NF3", "note": "3d5/2 of surface Ge bonded to H, Si and Ge, and to N of the species", "r²SCAN": 0.8, "HSE06": 0.85, "PBEsol": 0.71}, {"member": "SF6", "note": "2p3/2 of surface Si bonded to O and 2 Ge, and to F of the species; its sort is unchecked against measurements", "r²SCAN": 2.08, "HSE06": 2.07, "PBEsol": 1.89}, {"member": "ClF3", "note": "2p3/2 of surface Si bonded to O and Ge, and to F and Cl of the species", "r²SCAN": 3.31, "HSE06": 3.28, "PBEsol": 3.01}, {"member": "XeF2", "note": "2p3/2 of surface Si bonded to O, Si and Ge, and to F of the species; its sort is unchecked against measurements", "r²SCAN": 1.9, "HSE06": 1.89, "PBEsol": 1.69}], "agreement": {"margin": 0.1, "all methods": {"on_each_member's_sign": {"agree": 5, "disagree": 0}, "on_each_pair's_order": {"agree": 10, "disagree": 0}}, "HSE06 against r²SCAN": {"on_each_member's_sign": {"agree": 5, "disagree": 0}, "on_each_pair's_order": {"agree": 10, "disagree": 0}, "mean_difference": -0.006, "mean_absolute_difference_as_percent_of_the_mean_size": 1.2, "mean_absolute_difference_in_changes_between_members_as_percent_of_their_mean_size": 3.0}, "PBEsol against r²SCAN": {"on_each_member's_sign": {"agree": 5, "disagree": 0}, "on_each_pair's_order": {"agree": 10, "disagree": 0}, "mean_difference": -0.216, "mean_absolute_difference_as_percent_of_the_mean_size": 9.8, "mean_absolute_difference_in_changes_between_members_as_percent_of_their_mean_size": 8.6}}}]}